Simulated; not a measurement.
{"formula": "Ti2Ga", "space_group": "P6_3/mmc", "property": "relaxed structure and ground state", "method": {"name": "OFR2", "program": "VASP 6.6.1", "in_general": "The crystal is relaxed with density functional theory in VASP, a plane-wave PAW code, using OFR2, a meta-GGA functional that takes the density's Laplacian in place of the orbitals' kinetic energy, with spin. DFT starts from a learned potential's guess (PET-MAD or PET-OMat) where that lies near the starting structure, and from the starting structure too where the guess goes far. A few collinear magnetic orders are tried wherever a moment survives, and the relaxation keeps the starting symmetry unless such an order lowers it. All this is at 0 K, for perfectly ordered crystals, without zero-point energy, spin–orbit coupling, a Hubbard U or long-range dispersion forces. VASP gives the energies, forces and stresses, and our own optimiser moves the atoms and the cell, with the stress corrected for the finite cutoff. In our tests 14 of 17 magnets with up to four atoms gave a result, for 4 to 38 core-hours each, and most larger ones hadn't after three hours on 16 CPUs. Its stress missed its energy's slope by enough to move the volumes of elemental H, Mn and Fe by 4 to 5%, and its forces on Zr were noisy by up to 0.08 eV/Å. Two elements that it doesn't take here converged in it to energies that seem too low by over 0.1 eV per atom, and a compound could do the same.", "caveats": ["In our tests this functional took one or more elements, which it isn't run on, to energies that seem too low by over 0.1 eV per atom. A compound could do the same."]}, "structure": {"cell": {"a": 4.48, "c": 5.424}, "sites": [["Ti", "2a", 0, 0, 0], ["Ti", "2c", "1/3", "2/3", 0.25], ["Ga", "2d", "1/3", "2/3", 0.75]], "relaxed_in": "OFR2", "starting_structure": "a measured one from the Crystallography Open Database", "before_relaxation": {"space_group": "P6_3/mmc", "cell": {"a": 4.51, "c": 5.5}, "sites": [["Ti", "2a", 0, 0, 0], ["Ti", "2c", "1/3", "2/3", 0.25], ["Ga", "2d", "1/3", "2/3", 0.75]]}}, "values": {"volume_Å3_per_atom": 15.71, "density_g_per_cm3": 5.83, "formation_energy_eV_per_atom": -0.431, "band_gap_eV": 0.0, "magnetic_order": "none"}, "measured": ["Measured at an unlisted temperature: a = 4.510 Å and c = 5.500 Å (Poroshkovaya Metallurgiya, page 90, 1983; COD 1522382). The relaxed volume is 2.7% smaller."], "notes_on_the_results": {"notes": ["Relaxed Ti₂Ga: space group P6_3/mmc, 6 atoms in the primitive cell, 15.71 Å³ per atom, 5.83 g/cm³", "Neighbours: Ti1 has 8 Ti (2 at 2.71 and 6 at 2.92 Å) and 6 Ga at 2.92 Å. Ti2 has 5 Ga (3 at 2.59 and 2 at 2.71 Å) and 6 Ti at 2.92 Å. Ga has 11 Ti (3 at 2.59, 2 at 2.71 and 6 at 2.92 Å). The shortest Ga–Ga distance is 3.75 Å.", "Formation energy: −0.431 eV per atom, from hcp Ti (space group P6_3/mmc) and α-Ga (space group Cmce).", "Magnetism: no moments. No lower state came from starting with parallel or opposed spins.", "Band gap (OFR2): none, so it is a metal. The density of states at the Fermi level, averaged over about 0.1 eV, is 1.17 per eV per atom."]}, "run_times": {"this_calculation": ["VASP, OFR2 single point, 9 runs (6 atoms): from 2.5 min (294 k-points, light settings) to 10 min (294 k-points, spin-polarised, light settings) on 4 vCPUs (AMD EPYC), summing to 46 min.", "VASP, OFR2 single point (12 atoms, 144 k-points, spin-polarised, light settings): 8.5 min on 16 vCPUs (AMD EPYC).", "The learned potential PET-OMat, finite-difference Hessian to precondition DFT's relaxation (6 atoms): 8 s on 4 vCPUs (Intel Xeon).", "VASP, OFR2 relaxation (6 atoms, 294 k-points, 3 steps): 2.7 min on 16 vCPUs (AMD EPYC).", "VASP, OFR2 single point with band energies (6 atoms, 648 k-points, bands at 114 k-points): 2.8 min on 16 vCPUs (AMD EPYC).", "Together these used 6.8 vCPU-hours."]}}